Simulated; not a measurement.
{"formula": "Mn3AuN", "space_group": "Pm-3m", "property": "phonon spectrum", "method": {"name": "harmonic phonons by finite displacements in r²SCAN", "program": "The DFT code for the forces and phonopy 4.13 for the interpolation, with our own scripts for the force constants and sums", "known_error": "In our tests on crystals that r²SCAN makes magnetic metals, the highest optical frequency at Γ, without any longitudinal shift, was typically 4% from the measured one and at worst 19% (12 crystals), but it gave a stable ferromagnet (hcp Co) a large imaginary mode in two programs."}, "notes": ["The force constants are from frozen waves at 5 distinct wavevectors, on a superlattice that is at least 11 Å across.", "The electrons are smeared by 0.15 eV, which weakens any anomaly that comes from the Fermi surface.", "The sums over the modes are given whether or not the crystal survives to each temperature, and leave out anharmonicity, thermal expansion, the electrons' part and the spins' part.", "The k-points can move a metal's low modes far: in our tests a denser mesh raised one by half in one metal, and made a large imaginary one real in another.", "An instability that the Fermi surface causes between the calculated wavevectors could be missed, as could a weak one to a uniform strain.", "The Debye temperature is that of a Debye spectrum with the same mean frequency, and can lie far from the usual one, which rests on the sound waves.", "The dispersion's lines are in the reciprocal axes of the conventional cell, and run from Γ up to the wave that doubles the primitive cell. A point with * is interpolated, which is least sure for the lowest branches, and can make a real mode imaginary.", "The values leave out spin–orbit coupling.", "The remaining notes are on the crystal's structure and ground state.", "r²SCAN can give a metal moments that are too large, or that the real one lacks, and can choose the wrong order.", "r²SCAN's large moments on Mn made several metals' volumes over 5% too large in our tests."], "caution": "The crystal's structure or ground state is in some doubt; see the notes after the results.", "structure": {"cell": {"a": 4.017}, "sites": [["Mn", "3c", 0, 0.5, 0.5], ["Au", "1a", 0, 0, 0], ["N", "1b", 0.5, 0.5, 0.5]], "relaxed_in": "r²SCAN", "starting_structure": "a calculated one from the Materials Cloud three-dimensional crystals database, as copied in the data set Massive Atomic Diversity"}, "values": {"has_imaginary_modes": false, "highest_frequency_cm-1": 600, "optical_frequencies_at_gamma_cm-1": [130, 130, 130, 179, 179, 179, 278, 278, 278, 600, 600, 600], "frequencies_at_zone_boundary_cm-1": {"X": [83, 83, 103, 137, 137, 174, 193, 193, 202, 235, 235, 304, 538, 590, 590], "M": [89, 97, 97, 107, 186, 186, 191, 191, 201, 259, 260, 343, 528, 528, 577], "R": [99, 99, 99, 99, 99, 99, 262, 262, 264, 264, 264, 374, 511, 511, 511]}, "dispersion_cm-1": {"(ζ, 0, 0)": {"ζ = 0": [0, 0, 0, 130, 130, 130, 179, 179, 179, 278, 278, 278, 600, 600, 600], "ζ = 1/8*": [31, 31, 54, 130, 130, 140, 178, 179, 179, 274, 274, 280, 592, 598, 598], "ζ = 1/4*": [58, 58, 86, 133, 133, 168, 177, 181, 181, 261, 261, 286, 571, 595, 595], "ζ = 3/8*": [77, 77, 99, 136, 136, 175, 187, 187, 194, 245, 245, 297, 548, 591, 591], "ζ = 1/2": [83, 83, 103, 137, 137, 174, 193, 193, 202, 235, 235, 304, 538, 590, 590]}, "(ζ, ζ, 0)": {"ζ = 0": [0, 0, 0, 130, 130, 130, 179, 179, 179, 278, 278, 278, 600, 600, 600], "ζ = 1/8*": [42, 45, 69, 131, 136, 146, 174, 179, 184, 269, 272, 280, 588, 592, 597], "ζ = 1/4*": [74, 76, 94, 142, 144, 167, 175, 181, 213, 247, 261, 294, 562, 569, 589], "ζ = 3/8*": [87, 91, 97, 123, 165, 183, 184, 187, 221, 249, 258, 324, 537, 542, 580], "ζ = 1/2": [89, 97, 97, 107, 186, 186, 191, 191, 201, 259, 260, 343, 528, 528, 577]}, "(ζ, ζ, ζ)": {"ζ = 0": [0, 0, 0, 130, 130, 130, 179, 179, 179, 278, 278, 278, 600, 600, 600], "ζ = 1/8*": [53, 53, 78, 136, 136, 155, 170, 184, 184, 268, 268, 281, 587, 587, 592], "ζ = 1/4": [84, 84, 95, 139, 139, 146, 207, 207, 216, 255, 255, 304, 555, 555, 567], "ζ = 3/8*": [96, 96, 98, 116, 116, 116, 245, 245, 252, 258, 258, 349, 524, 524, 532], "ζ = 1/2": [99, 99, 99, 99, 99, 99, 262, 262, 264, 264, 264, 374, 511, 511, 511]}}, "density_of_states": {"bin_width_cm-1": 40, "percent_of_modes": [0, 4, 18, 14, 12, 11, 14, 4, 2, 0, 0, 0, 1, 9, 10]}, "mean_frequency_cm-1": 254, "mean_frequency_by_element_cm-1": {"Mn": 216, "Au": 93, "N": 527}, "debye_temperature_of_the_mean_frequency_K": 487, "widest_gap_cm-1": 137, "branch_groups": [{"branches": 12, "range_cm-1": [0, 374], "kinetic_energy_percent": {"Mn": 73, "Au": 25}}, {"branches": 3, "range_cm-1": [511, 600], "kinetic_energy_percent": {"N": 91}}], "zero_point_energy_meV_per_atom": 47.2, "vibrational_free_energy_meV_per_atom": {"50 K": 47, "100 K": 44, "200 K": 30, "298 K": 6, "600 K": -106, "1000 K": -312}, "vibrational_entropy_J_per_K_mol_atoms": {"50 K": 2.2, "100 K": 8.1, "200 K": 18.9, "298 K": 27.0, "600 K": 43.0, "1000 K": 55.4}, "isochoric_heat_capacity_J_per_K_mol_atoms": {"50 K": 5.1, "100 K": 12.2, "200 K": 18.7, "298 K": 21.4, "600 K": 23.9, "1000 K": 24.6}, "isochoric_specific_heat_at_298_K_J_per_g_K": 0.285, "mean_on_site_force_constant_N_per_m": {"Mn": 176, "Au": 107, "N": 237}, "rms_displacement_along_one_axis_at_298_K_Å": {"Mn": 0.069, "Au": 0.071, "N": 0.064}, "rms_displacement_along_one_axis_at_0_K_Å": {"Mn": 0.041, "Au": 0.031, "N": 0.05}}, "ground_state": {"method": "r²SCAN", "program": "dft", "energy_above_hull_meV_per_atom": 0, "magnetic_order": "ferromagnetic", "kind_of_order_is_decided_in_this_method": false}, "notes_on_the_results": {"notes": ["The zone's boundary is listed only where a wave doubles the cell. The softest mode there has 97% of its kinetic energy on Au, and moves the atoms mostly across the wavevector. Au moves furthest.", "The forces are those of its calculated ferromagnetic order at 0 K.", "The remaining notes are on the crystal's structure and ground state.", "The magnetic order is undecided, since the lowest states are too close to rank with confidence."]}, "run_times": {"this_property": ["r²SCAN single point (5 atoms, 12×12×12 k-mesh, spin-polarised): 16 s on 4 vCPUs (AMD EPYC).", "r²SCAN single point, 11 runs (spin-polarised): from 27 s (5 atoms, 12×12×12 k-mesh) to 2.4 min (20 atoms, 432 k-points) on 16 vCPUs (AMD EPYC), summing to 12 min.", "phonopy, phonon spectrum and thermal properties from given force constants (5 atoms): 2 s on 4 vCPUs (AMD EPYC).", "phonopy, phonon density of states from given force constants (5 atoms): 2 s on 4 vCPUs (AMD EPYC).", "phonopy, phonon dispersion from given force constants (5 atoms): 1 s on 4 vCPUs (AMD EPYC).", "Together these used 3.3 vCPU-hours."]}}